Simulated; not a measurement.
{"property": "XPS core-level shifts at a defect", "host": "wurtzite GaN", "formula": "GaN", "space_group": "P6_3mc", "defect": "Zn on a site of Ga next to an interstitial H", "symbol": "Zn_Ga–H_i(0)", "charge": 0, "series": ["Core-level shifts of Zn in wurtzite GaN", "Core-level shifts of the host's atoms around a guest on a site of Ga next to an interstitial H in wurtzite GaN"], "method": "Every value is calculated by DFT, and not measured, in the plane-wave PAW program VASP 6.6.1. The cell has 156 sites, on a lattice from r²SCAN in our DFT code, with one mean-value k-point, a cutoff of 410 eV, a finer grid for the density than usual and the PAW files Ga_d_GW, H, N and Zn. The start is the lowest state of this charge in an earlier search of many sites, shapes and spins, in r²SCAN and HSE06. Its relaxation is in the meta-GGA r²SCAN, as a closed shell. That state's bonds, charges and core levels are used to choose at most three atoms, within 5.5 Å of the defect. On that structure, r²SCAN, the screened hybrid HSE06 and the GGA PBEsol give each one's binding energy as the difference of two total energies (ΔSCF), without and with a whole core hole. Its electron leaves the cell, the valence electrons relax, and the atoms and the other core electrons are held. The hole has no spin, and there is no spin–orbit coupling. Such an energy holds a constant of the PAW file, so only its shift is given, from a reference in the same supercell. Our own code aligns each cell with the perfect one by its far atoms' core levels, and takes out the potential of a charged defect's images, as Kumagai and Oba's point charges (Phys. Rev. B 89, 195205) in the crystal's calculated static permittivity. Bader charges are from critic2, with the smooth valence density summed in the whole density's basins, so they can differ from all-electron ones. The warm-ups start from neutral atoms' density, which in a charged cell draws a harmless warning from VASP's mixer (BRMIX).", "definitions": "A positive shift is to a higher binding energy. It's that between two peaks of one sample, with one Fermi level, in the limit of few defects. A defect that moves the Fermi level also moves all the peaks together, which isn't counted. A charged defect's own potential is counted, with no screening by free carriers or by a nearby defect of the other sign. The initial-state part is from the Kohn–Sham core level in the ground state, and the screening part is the rest, which is negative where the electrons screen the hole better than at the reference. The final state is the one that an SCF with a closed shell reached, and there are no satellites, widths or intensities. Few atoms lie beside a dilute defect, so a shift doesn't show that its peak could be seen. A small v is a vacancy.", "lab_check": "This method missed its lab check, whose mark was a mean miss of 25%. On 36 shifts of a host's atom with one or two known bonds changed, r²SCAN's mean miss was 0.63 eV, or 56% of the measured shifts' mean size (59% in HSE06 and 52% in PBEsol). Of the 34 that were measured at 0.3 eV or more, it gave 33 the right sign and 1 almost no shift, but it gave the smaller shift of Si–H in silicon the wrong sign. All are lines of O, C, Si, Ge or As, so no metal's line was checked, and none was measured at a lone defect in a bulk crystal. They are of the same bond at a surface, at an interface or in a film, where its strain, screening and charge differ. Our shift was too large in 13 of the 14 where our defect was charged (mostly O–H), and too small in 15 of the 22 where it was neutral. On 6 shifts between two forms of a guest, mostly in heavily doped or implanted samples, r²SCAN's mean miss was 2.55 eV (89%), with every sign right. Most of that miss is from two shifts in SiO₂ between forms of opposite charge, which it made about 2.5 times too large.", "known_error": "In our tests in r²SCAN, a cell about twice as large moved 35 shifts at 16 charged defects by a mean 0.02 eV (1.5% of their mean size) and at most 0.08, and 12 shifts at 6 neutral ones by a mean 0.04 eV (6%) and at most 0.15, at a deep defect in silicon. A cutoff of 600 eV with harder PAW files for the light elements moved 20 shifts by a mean 0.01 eV (0.7%). Like atoms' core levels in the perfect cells differ by up to 0.04 eV, and mostly by under 0.01, so a shift of under 0.1 eV means little. Searching 61 defects again, with three times the random moves, found a lower state at 7 of their 183 stable charges (4%).", "notes": ["H has no core level."], "lines": [{"line": "Zn 2p", "atom": "Zn2", "which": "the defect's own Zn", "neighbours_in_r²SCAN": "1 H at 1.81 Å and 3 N at 1.94 Å", "Bader_charge_in_r²SCAN_e": 1.04, "against": "the line of Zn_Ga(-1) in the same crystal", "shift_eV": {"r²SCAN": 1.38, "HSE06": 1.39, "PBEsol": 1.34}, "agreement_between_methods": "The three methods agree on the sign. They span 0.05 eV, or 4% of their mean size.", "parts_in_r²SCAN_eV": {"initial_state": 1.58, "screening": -0.2}, "alignment_and_images_included_in_r²SCAN_eV": 0.35, "reference_sites_in_r²SCAN": [{"neighbours": "4 N at 2.02 Å", "Bader_charge_e": 1.1}]}, {"line": "N 1s", "atom": "N3", "which": "an N that is bonded to H, and is on or near a site of its own, 1.0 Å from the nearest part of the defect", "neighbours_in_r²SCAN": "1 H at 1.02 Å and 3 Ga at 1.95 Å", "Bader_charge_in_r²SCAN_e": -1.45, "against": "the line of N in the perfect crystal", "shift_eV": {"r²SCAN": 0.86, "HSE06": 0.88, "PBEsol": 0.72}, "agreement_between_methods": "The three methods agree on the sign. They span 0.16 eV, or 20% of their mean size.", "parts_in_r²SCAN_eV": {"initial_state": 0.48, "screening": 0.38}, "alignment_and_images_included_in_r²SCAN_eV": -0.02, "reference_sites_in_r²SCAN": [{"neighbours": "4 Ga at 1.95 Å", "Bader_charge_e": -1.61}]}, {"line": "N 1s", "atom": "N4", "which": "of the N at and around the defect, the one with the largest negative initial-state shift, which is on or near a site of its own, 1.9 Å from the nearest part of the defect", "neighbours_in_r²SCAN": "3 Ga at 1.91 to 1.95 Å and 1 Zn at 1.94 Å", "Bader_charge_in_r²SCAN_e": -1.6, "against": "the line of N in the perfect crystal", "shift_eV": {"r²SCAN": -0.27, "HSE06": -0.29, "PBEsol": -0.24}, "agreement_between_methods": "The three methods agree on the sign. They span 0.05 eV, or 19% of their mean size.", "parts_in_r²SCAN_eV": {"initial_state": -0.27, "screening": 0.0}, "alignment_and_images_included_in_r²SCAN_eV": -0.02, "reference_sites_in_r²SCAN": [{"neighbours": "4 Ga at 1.95 Å", "Bader_charge_e": -1.61}]}], "structure_in_r²SCAN": {"shape": "One H lies between the sites, with 1 N at 1.02 Å. One Zn lies 0.61 Å from a 4-fold site of Ga, with 1 H at 1.81 Å and 3 N at 1.94 Å. Those two atoms are 1.81 Å apart.", "largest_force_eV_per_Å": 0.02, "triplet_above_the_closed_shell_at_this_structure_and_k_point_eV": 3.12, "nearest_and_most_shifted_atoms": {"columns": "atom, x, y and z (Å from the defect's middle), Bader charge (e), and initial-state shift (eV; Ga 2p, N 1s and Zn 2p) from its own site in the perfect crystal, or for one of the defect's own atoms from its reference", "rows": ["H1 0.000 0.003 0.906 +0.32 –", "Zn2 0.000 -0.003 -0.906 +1.04 +1.58", "N3 0.000 -0.002 1.922 -1.45 +0.48", "N4 -1.676 -0.968 -0.989 -1.60 -0.27", "N5 0.002 1.933 -0.987 -1.60 -0.27", "N6 1.679 -0.968 -0.986 -1.60 -0.27", "Ga7 0.000 1.898 2.356 +1.62 +0.12", "Ga8 -1.646 -0.952 2.354 +1.62 +0.12", "Ga9 1.648 -0.949 2.354 +1.62 +0.12", "N10 0.002 -0.001 -3.504 -1.63 +0.12", "Ga11 1.645 -0.947 -2.932 +1.60 +0.01", "Ga12 0.001 1.894 -2.932 +1.60 +0.01", "Ga13 -1.642 -0.948 -2.935 +1.61 +0.00", "Ga14 -1.596 -2.754 -0.304 +1.62 -0.11", "Ga15 1.598 -2.755 -0.300 +1.62 -0.11", "Ga16 -1.586 2.756 -0.301 +1.62 -0.11"]}, "references": {"Zn_Ga(-1)": "One Zn lies on a 4-fold site of Ga, with 4 N at 2.02 Å."}, "primitive_cell_Å": ["3.1839 0.0000 0.0000", "-1.5920 2.7574 0.0000", "0.0000 0.0000 5.1846"], "supercell_matrix": [[3, -1, 1], [-2, -3, 2], [1, -2, -2]], "nearest_image_Å": 12.6}, "run_times": ["r²SCAN relaxation in VASP, with core levels and a triplet's single point, 2 runs (156 to 157 atoms): 846 to 2,267 s each on 16 vCPUs (AMD EPYC).", "r²SCAN relaxation of the perfect cell in VASP, with core levels (156 atoms): 701 s on 16 vCPUs (AMD EPYC).", "r²SCAN single point in VASP, and its Bader charges in critic2, 3 runs (156 to 157 atoms): 572 to 683 s each on 16 vCPUs (AMD EPYC, Intel Xeon).", "r²SCAN single points without a core hole and with each, in VASP, from a semilocal warm-up, 3 runs (156 to 157 atoms): 970 to 1,961 s each on 16 vCPUs (AMD EPYC).", "HSE06 single point without a core hole, in VASP, from a semilocal warm-up, 3 runs (156 to 157 atoms): 2,467 to 3,173 s each on 16 vCPUs (AMD EPYC).", "HSE06 single point with a core hole, in VASP, from a semilocal warm-up, 5 runs (156 to 157 atoms): 1,786 to 3,120 s each on 16 vCPUs (AMD EPYC, Intel Xeon).", "PBEsol single points without a core hole and with each, in VASP, from a semilocal warm-up, 3 runs (156 to 157 atoms): 486 to 1,226 s each on 16 vCPUs (AMD EPYC).", "PBEsol single point without a core hole, in VASP, from a semilocal warm-up (156 atoms): 181 s on 16 vCPUs (Intel Xeon)."]}